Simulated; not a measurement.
{"formula": "PdPtZn", "space_group": "Cm", "property": "plasma frequency and Fermi velocity", "method": {"name": "r²SCAN", "program": "The DFT code and BoltzTraP2 26.3.1", "known_error": "In our tests on 28 metals, its plasma frequencies missed the measured ones by 13% in the median and were mostly too high, most of all in the magnets Fe and FeSn, at 1.7 and 2.6 times the measured."}, "notes": ["BoltzTraP2 interpolated the bands from 5697 irreducible k-points. The sums over the Fermi surface are at 300 K, without spin–orbit coupling. The plasma frequency is Drude's, unscreened. All electrons are taken to have one mean free path λ, which isn't calculated. Correlations that make electrons heavier are left out."], "caution": "The crystal's structure or ground state is in some doubt; see the notes after the results.", "structure": {"cell": {"a": 13.608, "b": 2.831, "c": 4.622, "beta": 103.31}, "sites": [["Pd", "2a", 0, 0, 0], ["Pd", "2a", 0.3216, 0, 0.0356], ["Pt", "2a", 0.1441, 0, 0.5697], ["Pt", "2a", 0.8226, 0, 0.541], ["Zn", "2a", 0.4804, 0, 0.4917], ["Zn", "2a", 0.663, 0, 0.0782]], "relaxed_in": "r²SCAN", "starting_structure": "a calculated one from the Alexandria database"}, "values": {"plasma_frequency_eV": 5.7, "rms_fermi_velocity_1e5_m_per_s": 6.18, "resistivity_times_mean_free_path_1e-16_ohm_m2": 10.1, "lowest_plasma_frequency_eV": 4.97, "highest_plasma_frequency_eV": 6.41, "resistivity_times_mean_free_path_along_best_axis_1e-16_ohm_m2": 7.76, "resistivity_times_mean_free_path_along_worst_axis_1e-16_ohm_m2": 12.5}, "ground_state": {"method": "r²SCAN", "program": "dft", "energy_above_hull_meV_per_atom": 14, "magnetic_order": "none"}, "notes_on_the_results": {"notes": ["The plasma frequency is 6.41 eV along b, 5.64 at 11° from a and 4.97 at 11° from the normal to the ab plane, with a root mean square of 5.70. On their own k-mesh, these sums have 0.47 states per eV and atom at the Fermi level.", "The resistivity times λ is 7.76 × 10⁻¹⁶ Ω m² along b, 11.5 normal to the bc plane and 12.5 along c, with a harmonic mean of 10.1.", "The remaining notes are on the crystal's structure and ground state.", "Another structure of this formula, one from OQMD in space group Pm, lies 6 meV per atom below the crystal."]}, "run_times": {"this_property": ["r²SCAN single point with band energies, 11 runs (6 atoms, 560 k-points): from 15 s (bands at 262 k-points) to 33 s (bands at 1,424 k-points) on 16 vCPUs (Intel Xeon), summing to 4.2 min.", "BoltzTraP2, band interpolation and Boltzmann transport, 3 runs (6 atoms, 7 bands): from 12 s (262 irreducible k-points) to 27 s (1,887 irreducible k-points) on 4 vCPUs (AMD EPYC), summing to 51 s.", "BoltzTraP2, band interpolation and Boltzmann transport (6 atoms, 7 bands, 5,697 irreducible k-points): 81 s on 32 vCPUs (Intel Xeon).", "Together these used 1.9 vCPU-hours."]}}